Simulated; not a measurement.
{"formula": "KTlCuBr4", "space_group": "P-1", "property": "relaxed structure and formation energy", "method": {"name": "r²SCAN+U+rVV10 (U = 3 eV on Cu)", "program": "our DFT code", "known_error": "On oxides, oxysalts and halides of mono- and divalent Cu in our tests, each left out of the fit of its elements' energies, it missed measured formation enthalpies by 0.02 eV per atom on average. Its competing phases and elements may have used any of our builds. Put on one zero, their energies agreed within 0.13 meV per atom in nine of ten, but about one magnetic run in fifty ended in another state."}, "notes": ["A learned potential took the relaxation's first steps, and DFT finished it. No distortion of lower symmetry was looked for, except any that an order of spins or orbitals brings, so the crystal may be unstable against one.", "The values with spin–orbit coupling rest on a further run, with no atom moved and the spins started along c. All the others leave it out. In our tests on six compounds, our DFT code and VASP differed by 0.01 eV per atom on average in the coupling's effect on the formation energy.", "The hull is built from a list of measured and predicted phases of these elements, in the same method. Most of those were relaxed by a learned potential and then loosely by DFT, which in a few left the potential's cell as it was.", "The energies of the metals with a U, and of O₂, F₂ and Cl₂, each have a shift that is fitted to measured formation enthalpies.", "A label such as Br1 counts that element's sites, in the structure's order.", "The formation energy is relative to bcc K, hcp Tl, Cu's fitted energy and solid Br₂.", "Our list of phases has no other structure of this formula, so none was compared.", "Its gap is called direct or indirect in the zone of the magnetic cell, which is twice as large as the crystal's primitive cell and folds its bands.", "In our tests on five chlorides and bromides, the gap in r²SCAN with a U was up to 1.5 eV too narrow.", "r²SCAN+U+rVV10 can choose the wrong magnetic order, or give one to a crystal that really has none.", "Where Cu is beyond divalent, the gap and the moments can be false: r²SCAN with a U gave both to LaCuO₃, whose films are paramagnetic metals (Wang et al., arXiv:2504.07369, 2025).", "With a U, an order of the d orbitals can distort a crystal far more than it really does."], "caution": "Some of these results are doubtful; see the notes after them.", "values": {"formation_energy_eV_per_atom": -1.0, "energy_above_hull_meV_per_atom": 35, "band_gap_eV": 0.49, "gap_is_direct": false, "least_direct_gap_eV": 0.61, "density_g_per_cm3": 4.86, "volume_Å3_per_atom": 30.6, "magnetic_order": "antiferromagnetic", "kind_of_order_is_decided_in_this_method": true, "net_moment_μB_per_formula_unit": 0.0, "formation_energy_with_spin_orbit_eV_per_atom": -0.974, "band_gap_with_spin_orbit_eV": 0.46, "dimensions_of_bonding": 3, "is_polar": false, "nearest_neighbours_Å": {"Cu–Br": 2.35, "K–Br": 3.21, "Tl–Br": 3.26}, "neighbours": {"K": "8 Br at 3.21 to 3.60 Å [1 more Br at 4.20 Å]", "Tl": "8 Br at 3.26 to 3.65 Å", "Cu": "4 Br at 2.35 to 2.42 Å [CuBr₄ tetrahedron, angles 96 to 123°]", "Br1 and Br4": "1 Cu at 2.35 to 2.36 Å, 2 Tl at 3.31 to 3.48 Å and 2 K at 3.30 to 3.48 Å", "Br2": "1 Cu at 2.40 Å, 1 K at 3.21 Å and 3 Tl (1 at 3.26, 1 at 3.41 and 1 at 3.65 Å)", "Br3": "1 Cu at 2.42 Å, 3 K (1 at 3.27, 1 at 3.59 and 1 at 3.60 Å) and 1 Tl at 3.34 Å"}, "shortest_distances_of_other_pairs_Å": {"K–Cu": 3.88, "Tl–Cu": 3.91}, "lowest_mixture_of_other_formulas": [{"formula": "KCuBr3", "space_group": "P2_1/c", "share_of_atoms": 0.476, "formation_energy_eV_per_atom": -1.066, "structure_is_by_analogy": true}, {"formula": "Tl2Br3", "space_group": "C2/c", "share_of_atoms": 0.238, "formation_energy_eV_per_atom": -0.826, "structure_is_from": "the Materials Project"}, {"formula": "Tl2CuBr3", "space_group": "Pnnm", "share_of_atoms": 0.143, "formation_energy_eV_per_atom": -0.819, "structure_is_by_analogy": true}, {"formula": "K2CuBr3", "space_group": "Pnma", "share_of_atoms": 0.143, "formation_energy_eV_per_atom": -1.502, "structure_is_from": "the Materials Project"}], "energy_above_that_mixture_meV_per_atom": 35}, "structure": {"cell": {"a": 6.851, "b": 7.243, "c": 9.091, "alpha": 108.1, "beta": 91.92, "gamma": 90.09}, "sites": [["K", "2i", 0.236, 0.2252, 0.0434], ["Tl", "2i", 0.265, 0.3019, 0.5844], ["Cu", "2i", 0.2514, 0.7969, 0.214], ["Br", "2i", 0.0036, 0.978, 0.7107], ["Br", "2i", 0.214, 0.577, 0.3617], ["Br", "2i", 0.2633, 0.6193, 0.9409], ["Br", "2i", 0.4944, 0.9715, 0.7388]], "relaxed_in": "r²SCAN+U+rVV10 (U = 3 eV on Cu)", "before_relaxation": {"source": "a calculated one from the Alexandria database", "space_group": "P2_1/m", "cell": {"a": 7.72, "b": 6.784, "c": 9.315, "beta": 107.33}, "sites": [["K", "2e", 0.2457, 0.25, 0.0601], ["Tl", "2e", 0.3001, 0.25, 0.5747], ["Cu", "2e", 0.7783, 0.25, 0.1955], ["Br", "2e", 0.5893, 0.25, 0.3674], ["Br", "2e", 0.608, 0.25, 0.9308], ["Br", "4f", 0.0016, 0.0091, 0.7385]]}}, "notes_on_the_results": {"notes": ["The crystal's relaxation began in space group P2_1/m with 14 atoms in the primitive cell, and didn't keep that symmetry.", "Through its 8 Br, Tl shares edges with 4 Tl and 3 Cu, and corners with 2 Tl and 2 Cu. Through its 4 Br, Cu shares edges with 3 Tl, and corners with 2 Tl. That count leaves out K.", "Occupations of the d shells' natural orbitals, out of 1 for each spin, with U = 3 eV on Cu: Cu, majority 1.00 × 4, 0.99 and minority 1.00 × 4, 0.59.", "The electrons with a U may settle in several states, and this is the lowest that a search found in this cell. The orbitals with a U have less symmetry than the starting structure, and the atoms were free to follow.", "Spin–orbit coupling changes the gap by at most a third, and on average narrows the direct gaps by under a third of the least one, so the bands are taken not to be inverted by it. Its band edges weren't searched for again with spin–orbit coupling, so its gap with that may be too wide."]}, "run_times": {"relaxation_and_ground_state": ["The learned potential PET-MAD, first guess at the structure, which DFT may not use (14 atoms): 7 s on 4 vCPUs (AMD EPYC).", "Our DFT code, r²SCAN+U+rVV10 single point, 3 runs (14 atoms): from 26 s (48 k-points, light settings) to 37 s (24 k-points, spin-polarised) on 4 vCPUs (Intel Xeon), summing to 95 s.", "Our DFT code, r²SCAN+U+rVV10 single point, 42 runs: from 6 s (14 atoms, 48 k-points, spin-polarised, light settings) to 63 s (28 atoms, 32 k-points, spin-polarised, light settings) on 16 vCPUs, summing to 15 min.", "Our DFT code, r²SCAN+U+rVV10 search for the lowest filling of the orbitals, 2 runs (14 atoms, 8 k-points, spin-polarised, light settings): 50 s to 2.2 min each on 4 vCPUs (Intel Xeon).", "Our DFT code, r²SCAN+U+rVV10 search for the lowest filling of the orbitals (28 atoms, 4 k-points, spin-polarised, light settings): 38 s on 16 vCPUs (Intel Xeon).", "Our DFT code, r²SCAN+U+rVV10 relaxation, 10 runs (spin-polarised): from 25 s (14 atoms, 48 k-points, 9 steps) to 3.8 min (28 atoms, 30 k-points, 20 steps) on 16 vCPUs, summing to 16 min.", "Our DFT code, r²SCAN+U+rVV10 single point with band energies, 4 runs (28 atoms, spin-polarised): from 46 s (60 k-points, bands at 44 k-points) to 2.6 min (60 k-points, bands at 114 k-points) on 16 vCPUs, summing to 5.7 min.", "Our DFT code, r²SCAN+U+rVV10+SOC single point with band energies (28 atoms, 18 k-points, bands at 15 k-points): 2.1 min on 16 vCPUs (Intel Xeon).", "Together these used 11 vCPU-hours."]}}